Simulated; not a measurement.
{"material": "amorphous Zn₀.₈La₀.₂O₁.₁ on GaN", "family": "amorphous insulators on GaN and silicon carbide", "design": {"channel": "GaN", "host": "Zn", "guest": "La", "share": 0.2, "nitrogen": 0}, "what": "one periodic stack of amorphous Zn₀.₈La₀.₂O₁.₁ and GaN(0001), with two interfaces", "formula": "Ga120La12Zn48H18N120O75", "method": "Quenched from the melt with the learned potential PET-MAD, and partly relaxed in r²SCAN with the channel's inner planes held. The barriers use this stack's line-up, HSE06 edges for the channel, and dielectric-dependent PBE0 edges for the vibrating glass. The channel is two mirrored halves, whose backs are capped with hydrogen and face each other across a gap.", "check_against_measurements": {"summary": "Barriers for holes were compared with 18 photoemission values from three groups, mostly of simple oxides on GaN. A change of insulator within one group's values was 0.63 eV off, against 1.03 eV for predicting no change, but among the metal oxides alone it was hardly better than predicting no change. Barriers for electrons failed the same check (1.6 eV off, no better than no change), and oxynitrides, the interface's own dipole and the other properties are unchecked.", "properties": {"barrier for holes": {"bar": "missed, with an error in a change of 0.63 eV, where 0.5 was allowed and predicting no change gives 1.03", "least_change_taken_as_resolved": "0.65 eV"}}, "failed": {"barrier for electrons": "an error in a change of 1.63 eV, against a bar of 0.50 and 1.60 for predicting no change"}}, "known_limit": "Against 12 measured cases on GaN and SiC, ten of this method's conduction edges were within about 0.8 eV, as often high as low. MgO's was about 3 eV too low, and that of an oxide of Al and Ti 1.5 eV too high. So a change in the barrier for electrons between insulators was no better than predicting none.", "caveats": ["By our own rule, a cell is partly crystallised if its cations' strongest Bragg peak is over half a perfect crystal's. Glassy ones have 0.15 to 0.4 of it, and some lie between.", "The hybrid's gaps of these glasses can miss those of real films by about 2 eV either way. Silica's is 9.9 eV against a measured 8.9 (Afanas'ev and Stesmans, 2000), and MgO's barriers on GaN are 2.3 eV for holes and 0.1 for electrons, against a measured 1.2 and 2.8 (Supardan and colleagues, 2019)."], "against_photoemission": "This very pair wasn't compared. In the check's ZnO on GaN, the barrier for holes is 0.71 eV below one group's measured value. This design may miss by another amount.", "quench_ps": 14.1, "partly_crystallised": false, "strongest_bragg_peak_of_the_cations": 0.359, "barriers_ev": {"electrons": 0.478, "holes": 0.006}, "r2scan_gap_at_one_k_point_ev": 1.693, "largest_force_left_ev_angstrom": 0.257, "structure_from_learned_potential": {"lattice_angstrom": [[9.567, 5.524, 0.0], [-9.567, 5.524, 0.0], [0.0, 0.0, 47.814]], "sites_fractional": [["Ga", 0.001, 0.5059, 0.5885], ["Ga", 0.1664, 0.8338, 0.5857], ["Ga", 0.0018, 0.0013, 0.5865], ["Ga", 0.1675, 0.3361, 0.5866], ["Ga", 0.3329, 0.6682, 0.587], ["Ga", 0.3346, 0.1709, 0.5844], ["Ga", 0.5013, 0.5037, 0.5864], ["Ga", 0.6696, 0.8351, 0.5865], ["Ga", 0.5023, 0.0019, 0.5842], ["Ga", 0.6709, 0.3366, 0.5863], ["Ga", 0.8323, 0.666, 0.5879], ["Ga", 0.8391, 0.1697, 0.5867], ["N", 0.1681, 0.6684, 0.5733], ["N", 0.3343, 0.0024, 0.5728], ["N", 0.166, 0.1691, 0.5732], ["N", 0.334, 0.5017, 0.5737], ["N", 0.5016, 0.8333, 0.5734], ["N", 0.5032, 0.3377, 0.5732], ["N", 0.6678, 0.6684, 0.5736], ["N", 0.8354, 0.0018, 0.5736], ["N", 0.6716, 0.1691, 0.5733], ["N", 0.8353, 0.5034, 0.5735], ["N", 0.9985, 0.8334, 0.5736], ["N", 0.0021, 0.3381, 0.574], ["Ga", 0.1666, 0.6663, 0.5325], ["Ga", 0.3331, 0.9999, 0.5319], ["Ga", 0.1661, 0.167, 0.5321], ["Ga", 0.3334, 0.5002, 0.5325], ["Ga", 0.5001, 0.8326, 0.5323], ["Ga", 0.501, 0.3344, 0.5322], ["Ga", 0.6673, 0.6668, 0.5325], ["Ga", 0.8336, 0.0003, 0.5324], ["Ga", 0.6679, 0.1675, 0.5322], ["Ga", 0.8342, 0.5009, 0.5327], ["Ga", 0.9993, 0.8329, 0.5326], ["Ga", 0.0003, 0.3345, 0.5328], ["N", 0.0, 0.5, 0.5191], ["N", 0.1667, 0.8333, 0.5191], ["N", 0.0, 0.0, 0.5191], ["N", 0.1667, 0.3333, 0.5191], ["N", 0.3333, 0.6667, 0.5191], ["N", 0.3333, 0.1667, 0.5191], ["N", 0.5, 0.5, 0.5191], ["N", 0.6667, 0.8333, 0.5191], ["N", 0.5, 0.0, 0.5191], ["N", 0.6667, 0.3333, 0.5191], ["N", 0.8333, 0.6667, 0.5191], ["N", 0.8333, 0.1667, 0.5191], ["Ga", 0.0, 0.5, 0.4782], ["Ga", 0.1667, 0.8333, 0.4782], ["Ga", 0.0, 0.0, 0.4782], ["Ga", 0.1667, 0.3333, 0.4782], ["Ga", 0.3333, 0.6667, 0.4782], ["Ga", 0.3333, 0.1667, 0.4782], ["Ga", 0.5, 0.5, 0.4782], ["Ga", 0.6667, 0.8333, 0.4782], ["Ga", 0.5, 0.0, 0.4782], ["Ga", 0.6667, 0.3333, 0.4782], ["Ga", 0.8333, 0.6667, 0.4782], ["Ga", 0.8333, 0.1667, 0.4782], ["N", 0.1667, 0.6667, 0.4648], ["N", 0.3333, 1.0, 0.4648], ["N", 0.1667, 0.1667, 0.4648], ["N", 0.3333, 0.5, 0.4648], ["N", 0.5, 0.8333, 0.4648], ["N", 0.5, 0.3333, 0.4648], ["N", 0.6667, 0.6667, 0.4648], ["N", 0.8333, 1.0, 0.4648], ["N", 0.6667, 0.1667, 0.4648], ["N", 0.8333, 0.5, 0.4648], ["N", 0.0, 0.8333, 0.4648], ["N", 1.0, 0.3333, 0.4648], ["Ga", 0.1667, 0.6667, 0.4239], ["Ga", 0.3333, 1.0, 0.4239], ["Ga", 0.1667, 0.1667, 0.4239], ["Ga", 0.3333, 0.5, 0.4239], ["Ga", 0.5, 0.8333, 0.4239], ["Ga", 0.5, 0.3333, 0.4239], ["Ga", 0.6667, 0.6667, 0.4239], ["Ga", 0.8333, 1.0, 0.4239], ["Ga", 0.6667, 0.1667, 0.4239], ["Ga", 0.8333, 0.5, 0.4239], ["Ga", 0.0, 0.8333, 0.4239], ["Ga", 1.0, 0.3333, 0.4239], ["N", 0.0, 0.5, 0.4105], ["N", 0.1667, 0.8333, 0.4105], ["N", 0.0, 0.0, 0.4105], ["N", 0.1667, 0.3333, 0.4105], ["N", 0.3333, 0.6667, 0.4105], ["N", 0.3333, 0.1667, 0.4105], ["N", 0.5, 0.5, 0.4105], ["N", 0.6667, 0.8333, 0.4105], ["N", 0.5, 0.0, 0.4105], ["N", 0.6667, 0.3333, 0.4105], ["N", 0.8333, 0.6667, 0.4105], ["N", 0.8333, 0.1667, 0.4105], ["Ga", 0.0, 0.5, 0.3695], ["Ga", 0.1667, 0.8333, 0.3695], ["Ga", 0.0, 0.0, 0.3695], ["Ga", 0.1667, 0.3333, 0.3695], ["Ga", 0.3333, 0.6667, 0.3695], ["Ga", 0.3333, 0.1667, 0.3695], ["Ga", 0.5, 0.5, 0.3695], ["Ga", 0.6667, 0.8333, 0.3695], ["Ga", 0.5, 0.0, 0.3695], ["Ga", 0.6667, 0.3333, 0.3695], ["Ga", 0.8333, 0.6667, 0.3695], ["Ga", 0.8333, 0.1667, 0.3695], ["N", 0.1667, 0.6667, 0.3561], ["N", 0.3333, 1.0, 0.3561], ["N", 0.1667, 0.1667, 0.3561], ["N", 0.3333, 0.5, 0.3561], ["N", 0.5, 0.8333, 0.3561], ["N", 0.5, 0.3333, 0.3561], ["N", 0.6667, 0.6667, 0.3561], ["N", 0.8333, 1.0, 0.3561], ["N", 0.6667, 0.1667, 0.3561], ["N", 0.8333, 0.5, 0.3561], ["N", 0.0, 0.8333, 0.3561], ["N", 1.0, 0.3333, 0.3561], ["H", 0.3333, 1.0, 0.3348], ["H", 0.1667, 0.1667, 0.3348], ["H", 0.3333, 0.5, 0.3348], ["H", 0.5, 0.8333, 0.3348], ["H", 0.6667, 0.6667, 0.3348], ["H", 0.6667, 0.1667, 0.3348], ["H", 0.8333, 0.5, 0.3348], ["H", 0.0, 0.8333, 0.3348], ["H", 1.0, 0.3333, 0.3348], ["Ga", 0.0001, 0.4981, 0.0046], ["Ga", 0.1649, 0.8334, 0.9991], ["Ga", 0.9995, 0.998, 0.0007], ["Ga", 0.1666, 0.3309, 0.0], ["Ga", 0.3374, 0.6676, 0.0009], ["Ga", 0.3312, 0.165, 0.9998], ["Ga", 0.4989, 0.4966, 0.0001], ["Ga", 0.6682, 0.833, 0.0015], ["Ga", 0.5, 0.0021, 0.0003], ["Ga", 0.6633, 0.3301, 0.9988], ["Ga", 0.8314, 0.6662, 0.9993], ["Ga", 0.8305, 0.1642, 0.0002], ["N", 0.1669, 0.6664, 0.0125], ["N", 0.3312, 0.9981, 0.0131], ["N", 0.1657, 0.1645, 0.0136], ["N", 0.3335, 0.4988, 0.0135], ["N", 0.5016, 0.836, 0.0137], ["N", 0.4992, 0.3307, 0.0131], ["N", 0.6654, 0.6635, 0.0134], ["N", 0.8345, 0.9999, 0.014], ["N", 0.6657, 0.1679, 0.0135], ["N", 0.8319, 0.4983, 0.012], ["N", 0.9978, 0.8298, 0.0132], ["N", 0.9995, 0.3318, 0.0132], ["Ga", 0.1679, 0.6681, 0.0547], ["Ga", 0.3333, 0.0001, 0.0542], ["Ga", 0.1668, 0.1662, 0.0544], ["Ga", 0.3337, 0.4997, 0.0544], ["Ga", 0.5006, 0.8343, 0.0546], ["Ga", 0.4998, 0.3328, 0.0542], ["Ga", 0.6664, 0.6661, 0.0544], ["Ga", 0.8338, 0.0, 0.0546], ["Ga", 0.6665, 0.1669, 0.0543], ["Ga", 0.8318, 0.4997, 0.0545], ["Ga", 0.9998, 0.833, 0.0542], ["Ga", 0.0001, 0.3319, 0.0549], ["N", 0.0, 0.5, 0.0677], ["N", 0.1667, 0.8333, 0.0677], ["N", 0.0, 0.0, 0.0677], ["N", 0.1667, 0.3333, 0.0677], ["N", 0.3333, 0.6667, 0.0677], ["N", 0.3333, 0.1667, 0.0677], ["N", 0.5, 0.5, 0.0677], ["N", 0.6667, 0.8333, 0.0677], ["N", 0.5, 0.0, 0.0677], ["N", 0.6667, 0.3333, 0.0677], ["N", 0.8333, 0.6667, 0.0677], ["N", 0.8333, 0.1667, 0.0677], ["Ga", 0.0, 0.5, 0.1086], ["Ga", 0.1667, 0.8333, 0.1086], ["Ga", 0.0, 0.0, 0.1086], ["Ga", 0.1667, 0.3333, 0.1086], ["Ga", 0.3333, 0.6667, 0.1086], ["Ga", 0.3333, 0.1667, 0.1086], ["Ga", 0.5, 0.5, 0.1086], ["Ga", 0.6667, 0.8333, 0.1086], ["Ga", 0.5, 0.0, 0.1086], ["Ga", 0.6667, 0.3333, 0.1086], ["Ga", 0.8333, 0.6667, 0.1086], ["Ga", 0.8333, 0.1667, 0.1086], ["N", 0.1667, 0.6667, 0.122], ["N", 0.3333, 1.0, 0.122], ["N", 0.1667, 0.1667, 0.122], ["N", 0.3333, 0.5, 0.122], ["N", 0.5, 0.8333, 0.122], ["N", 0.5, 0.3333, 0.122], ["N", 0.6667, 0.6667, 0.122], ["N", 0.8333, 1.0, 0.122], ["N", 0.6667, 0.1667, 0.122], ["N", 0.8333, 0.5, 0.122], ["N", 0.0, 0.8333, 0.122], ["N", 1.0, 0.3333, 0.122], ["Ga", 0.1667, 0.6667, 0.163], ["Ga", 0.3333, 1.0, 0.163], ["Ga", 0.1667, 0.1667, 0.163], ["Ga", 0.3333, 0.5, 0.163], ["Ga", 0.5, 0.8333, 0.163], ["Ga", 0.5, 0.3333, 0.163], ["Ga", 0.6667, 0.6667, 0.163], ["Ga", 0.8333, 1.0, 0.163], ["Ga", 0.6667, 0.1667, 0.163], ["Ga", 0.8333, 0.5, 0.163], ["Ga", 0.0, 0.8333, 0.163], ["Ga", 1.0, 0.3333, 0.163], ["N", 0.0, 0.5, 0.1763], ["N", 0.1667, 0.8333, 0.1763], ["N", 0.0, 0.0, 0.1763], ["N", 0.1667, 0.3333, 0.1763], ["N", 0.3333, 0.6667, 0.1763], ["N", 0.3333, 0.1667, 0.1763], ["N", 0.5, 0.5, 0.1763], ["N", 0.6667, 0.8333, 0.1763], ["N", 0.5, 0.0, 0.1763], ["N", 0.6667, 0.3333, 0.1763], ["N", 0.8333, 0.6667, 0.1763], ["N", 0.8333, 0.1667, 0.1763], ["Ga", 0.0, 0.5, 0.2173], ["Ga", 0.1667, 0.8333, 0.2173], ["Ga", 0.0, 0.0, 0.2173], ["Ga", 0.1667, 0.3333, 0.2173], ["Ga", 0.3333, 0.6667, 0.2173], ["Ga", 0.3333, 0.1667, 0.2173], ["Ga", 0.5, 0.5, 0.2173], ["Ga", 0.6667, 0.8333, 0.2173], ["Ga", 0.5, 0.0, 0.2173], ["Ga", 0.6667, 0.3333, 0.2173], ["Ga", 0.8333, 0.6667, 0.2173], ["Ga", 0.8333, 0.1667, 0.2173], ["N", 0.1667, 0.6667, 0.2307], ["N", 0.3333, 1.0, 0.2307], ["N", 0.1667, 0.1667, 0.2307], ["N", 0.3333, 0.5, 0.2307], ["N", 0.5, 0.8333, 0.2307], ["N", 0.5, 0.3333, 0.2307], ["N", 0.6667, 0.6667, 0.2307], ["N", 0.8333, 1.0, 0.2307], ["N", 0.6667, 0.1667, 0.2307], ["N", 0.8333, 0.5, 0.2307], ["N", 0.0, 0.8333, 0.2307], ["N", 1.0, 0.3333, 0.2307], ["H", 0.3333, 1.0, 0.252], ["H", 0.1667, 0.1667, 0.252], ["H", 0.3333, 0.5, 0.252], ["H", 0.5, 0.8333, 0.252], ["H", 0.6667, 0.6667, 0.252], ["H", 0.6667, 0.1667, 0.252], ["H", 0.8333, 0.5, 0.252], ["H", 0.0, 0.8333, 0.252], ["H", 1.0, 0.3333, 0.252], ["O", 0.3194, 0.9766, 0.6754], ["O", 0.8308, 0.9591, 0.684], ["O", 0.4509, 0.2573, 0.9029], ["O", 0.4894, 0.0564, 0.7245], ["Zn", 0.5986, 0.4738, 0.7064], ["O", 0.3335, 0.1781, 0.6235], ["La", 0.9292, 0.9681, 0.8686], ["O", 0.1896, 0.1696, 0.6822], ["O", 0.3017, 0.8216, 0.7658], ["O", 0.4152, 0.588, 0.7848], ["O", 0.6828, 0.1599, 0.9027], ["Zn", 0.6824, 0.9987, 0.8882], ["O", 0.9037, 0.8086, 0.7415], ["Zn", 0.3351, 0.0064, 0.9429], ["Zn", 0.159, 0.5022, 0.7088], ["O", 0.4917, 0.8406, 0.9081], ["O", 0.3926, 0.7072, 0.8592], ["Zn", 0.2796, 0.1128, 0.8882], ["Zn", 0.5017, 0.3384, 0.6396], ["Zn", 0.158, 0.1642, 0.9443], ["O", 0.9871, 0.4599, 0.7599], ["Zn", 0.0134, 0.3552, 0.6429], ["O", 0.5441, 0.3303, 0.6772], ["O", 0.0062, 0.0049, 0.626], ["O", 0.0039, 0.5126, 0.6266], ["O", 0.8208, 0.9758, 0.9077], ["O", 0.6403, 0.4196, 0.8331], ["O", 0.7796, 0.4753, 0.8989], ["O", 0.1065, 0.655, 0.8786], ["Zn", 0.8422, 0.0126, 0.9452], ["La", 0.6144, 0.2708, 0.8704], ["O", 0.4699, 0.8274, 0.6789], ["Zn", 0.7978, 0.5971, 0.8244], ["O", 0.1294, 0.4845, 0.8207], ["Zn", 0.4648, 0.6592, 0.8929], ["La", 0.5838, 0.734, 0.8281], ["O", 0.8415, 0.286, 0.8132], ["La", 0.0727, 0.7243, 0.752], ["Zn", 0.5224, 0.8522, 0.9472], ["O", 0.2831, 0.5192, 0.9101], ["Zn", 0.8533, 0.8083, 0.7013], ["La", 0.8116, 0.4457, 0.6706], ["O", 0.7919, 0.7227, 0.8508], ["O", 0.0097, 0.8002, 0.6805], ["Zn", 0.3697, 0.0959, 0.7498], ["O", 0.1622, 0.8368, 0.9604], ["Zn", 0.6797, 0.1746, 0.9416], ["O", 0.8181, 0.1542, 0.9624], ["Zn", 0.8447, 0.0031, 0.6457], ["O", 0.8497, 0.1707, 0.6266], ["Zn", 0.4934, 0.6794, 0.6978], ["O", 0.5003, 0.4906, 0.9607], ["Zn", 0.9783, 0.2936, 0.8399], ["O", 0.5419, 0.8983, 0.8009], ["Zn", 0.055, 0.0007, 0.7605], ["O", 0.6085, 0.6273, 0.9053], ["Zn", 0.3334, 0.4949, 0.9473], ["Zn", 0.1626, 0.0966, 0.8199], ["O", 0.4613, 0.0434, 0.852], ["O", 0.3545, 0.675, 0.9625], ["Zn", 0.9722, 0.481, 0.801], ["O", 0.3245, 0.512, 0.6838], ["Zn", 0.151, 0.3338, 0.8976], ["O", 0.4373, 0.3897, 0.7298], ["La", 0.3713, 0.9719, 0.8076], ["O", 0.4988, 0.0075, 0.9609], ["Zn", 0.3374, 0.0149, 0.6369], ["La", 0.2057, 0.6891, 0.9261], ["Zn", 0.9492, 0.4686, 0.895], ["O", 0.6578, 0.654, 0.6861], ["O", 0.6753, 0.8383, 0.6261], ["Zn", 0.4912, 0.3278, 0.9397], ["Zn", 0.7861, 0.7072, 0.7728], ["O", 0.1637, 0.3707, 0.7334], ["Zn", 0.7753, 0.6445, 0.8879], ["O", 0.6735, 0.8322, 0.9625], ["O", 0.0223, 0.4474, 0.6784], ["O", 0.1751, 0.3294, 0.962], ["O", 0.1412, 0.1629, 0.9043], ["Zn", 0.5118, 0.8407, 0.6408], ["O", 0.5205, 0.7888, 0.7322], ["Zn", 0.9935, 0.8298, 0.942], ["Zn", 0.5089, 0.3424, 0.8035], ["Zn", 0.3347, 0.5042, 0.644], ["O", 0.5021, 0.0012, 0.6235], ["O", 0.4973, 0.1844, 0.7802], ["O", 0.1905, 0.9933, 0.734], ["Zn", 0.6685, 0.6698, 0.6453], ["O", 0.5004, 0.5065, 0.6261], ["Zn", 0.4493, 0.7683, 0.7706], ["La", 0.2009, 0.7147, 0.6634], ["O", 0.7702, 0.4724, 0.7168], ["La", 0.1967, 0.3701, 0.7882], ["O", 0.6654, 0.3268, 0.6248], ["O", 0.0161, 0.145, 0.8302], ["La", 0.684, 0.014, 0.7096], ["O", 0.3405, 0.6705, 0.626], ["O", 0.3281, 0.1631, 0.9605], ["O", 0.9234, 0.6259, 0.7946], ["Zn", 0.4884, 0.5148, 0.7592], ["O", 0.9948, 0.5131, 0.9371], ["O", 0.1956, 0.6937, 0.712], ["Zn", 0.1652, 0.9912, 0.6942], ["O", 0.318, 0.2858, 0.8099], ["O", 0.9996, 0.9941, 0.9615], ["O", 0.2828, 0.9322, 0.9054], ["La", 0.7326, 0.3516, 0.7583], ["Zn", 0.2733, 0.3266, 0.7062], ["O", 0.6441, 0.5088, 0.7754], ["O", 0.1697, 0.3379, 0.6264], ["Zn", 0.9948, 0.8305, 0.6415], ["Zn", 0.1954, 0.5812, 0.855], ["O", 0.8247, 0.6627, 0.9599], ["Zn", 0.974, 0.272, 0.7448], ["O", 0.6949, 0.1888, 0.6778], ["O", 0.0127, 0.1443, 0.7699], ["O", 0.6593, 0.3309, 0.9593], ["Zn", 0.4925, 0.1434, 0.6893], ["O", 0.1608, 0.9706, 0.7915], ["Zn", 0.1684, 0.1724, 0.6437], ["O", 0.9602, 0.8015, 0.9031], ["O", 0.1674, 0.8436, 0.6243], ["O", 0.7164, 0.9517, 0.8507], ["Zn", 0.3736, 0.851, 0.7234], ["Zn", 0.6601, 0.6683, 0.943], ["Zn", 0.6715, 0.1607, 0.6388], ["Zn", 0.112, 0.8296, 0.8778], ["O", 0.7633, 0.8309, 0.7961], ["O", 0.826, 0.6693, 0.6268], ["O", 0.7793, 0.1632, 0.7481], ["Zn", 0.4143, 0.901, 0.878], ["La", 0.7955, 0.0569, 0.7978], ["O", 0.0295, 0.3724, 0.8763], ["Zn", 0.8157, 0.4965, 0.9404], ["O", 0.1683, 0.9997, 0.8564]]}, "structure_after_r2scan": {"lattice_angstrom": [[9.567, 5.524, 0.0], [-9.567, 5.524, 0.0], [0.0, 0.0, 47.814]], "sites_fractional": [["Ga", 0.9992, 0.504, 0.589], ["Ga", 0.1653, 0.8322, 0.5864], ["Ga", 0.0008, 0.0, 0.5869], ["Ga", 0.1669, 0.3355, 0.5872], ["Ga", 0.3311, 0.6662, 0.5877], ["Ga", 0.3336, 0.1699, 0.5848], ["Ga", 0.5005, 0.5031, 0.587], ["Ga", 0.6686, 0.8338, 0.587], ["Ga", 0.5012, 0.0006, 0.5847], ["Ga", 0.6703, 0.3354, 0.5866], ["Ga", 0.8309, 0.665, 0.5885], ["Ga", 0.8387, 0.1685, 0.5873], ["N", 0.1669, 0.667, 0.5736], ["N", 0.3334, 0.0013, 0.573], ["N", 0.1652, 0.1683, 0.5733], ["N", 0.3333, 0.5008, 0.5738], ["N", 0.5004, 0.8319, 0.5736], ["N", 0.5025, 0.337, 0.5734], ["N", 0.6669, 0.6675, 0.5737], ["N", 0.8346, 0.0007, 0.5737], ["N", 0.6709, 0.1678, 0.5734], ["N", 0.8341, 0.5026, 0.5736], ["N", 0.9979, 0.8323, 0.5738], ["N", 0.0015, 0.3368, 0.5741], ["Ga", 0.1665, 0.6662, 0.5329], ["Ga", 0.3329, 0.9997, 0.5322], ["Ga", 0.1659, 0.167, 0.5324], ["Ga", 0.3333, 0.5001, 0.5328], ["Ga", 0.4999, 0.8324, 0.5327], ["Ga", 0.501, 0.3345, 0.5325], ["Ga", 0.6672, 0.6667, 0.5328], ["Ga", 0.8335, 0.0003, 0.5327], ["Ga", 0.668, 0.1674, 0.5325], ["Ga", 0.8342, 0.501, 0.533], ["Ga", 0.9991, 0.8327, 0.5329], ["Ga", 0.0002, 0.3344, 0.5331], ["N", 0.0, 0.5, 0.5191], ["N", 0.1667, 0.8333, 0.5191], ["N", 0.0, 0.0, 0.5191], ["N", 0.1667, 0.3333, 0.5191], ["N", 0.3333, 0.6667, 0.5191], ["N", 0.3333, 0.1667, 0.5191], ["N", 0.5, 0.5, 0.5191], ["N", 0.6667, 0.8333, 0.5191], ["N", 0.5, 0.0, 0.5191], ["N", 0.6667, 0.3333, 0.5191], ["N", 0.8333, 0.6667, 0.5191], ["N", 0.8333, 0.1667, 0.5191], ["Ga", 0.0, 0.5, 0.4782], ["Ga", 0.1667, 0.8333, 0.4782], ["Ga", 0.0, 0.0, 0.4782], ["Ga", 0.1667, 0.3333, 0.4782], ["Ga", 0.3333, 0.6667, 0.4782], ["Ga", 0.3333, 0.1667, 0.4782], ["Ga", 0.5, 0.5, 0.4782], ["Ga", 0.6667, 0.8333, 0.4782], ["Ga", 0.5, 0.0, 0.4782], ["Ga", 0.6667, 0.3333, 0.4782], ["Ga", 0.8333, 0.6667, 0.4782], ["Ga", 0.8333, 0.1667, 0.4782], ["N", 0.1667, 0.6667, 0.4648], ["N", 0.3333, 1.0, 0.4648], ["N", 0.1667, 0.1667, 0.4648], ["N", 0.3333, 0.5, 0.4648], ["N", 0.5, 0.8333, 0.4648], ["N", 0.5, 0.3333, 0.4648], ["N", 0.6667, 0.6667, 0.4648], ["N", 0.8333, 1.0, 0.4648], ["N", 0.6667, 0.1667, 0.4648], ["N", 0.8333, 0.5, 0.4648], ["N", 0.0, 0.8333, 0.4648], ["N", 1.0, 0.3333, 0.4648], ["Ga", 0.1667, 0.6667, 0.4239], ["Ga", 0.3333, 1.0, 0.4239], ["Ga", 0.1667, 0.1667, 0.4239], ["Ga", 0.3333, 0.5, 0.4239], ["Ga", 0.5, 0.8333, 0.4239], ["Ga", 0.5, 0.3333, 0.4239], ["Ga", 0.6667, 0.6667, 0.4239], ["Ga", 0.8333, 1.0, 0.4239], ["Ga", 0.6667, 0.1667, 0.4239], ["Ga", 0.8333, 0.5, 0.4239], ["Ga", 0.0, 0.8333, 0.4239], ["Ga", 1.0, 0.3333, 0.4239], ["N", 0.0, 0.5, 0.4105], ["N", 0.1667, 0.8333, 0.4105], ["N", 0.0, 0.0, 0.4105], ["N", 0.1667, 0.3333, 0.4105], ["N", 0.3333, 0.6667, 0.4105], ["N", 0.3333, 0.1667, 0.4105], ["N", 0.5, 0.5, 0.4105], ["N", 0.6667, 0.8333, 0.4105], ["N", 0.5, 0.0, 0.4105], ["N", 0.6667, 0.3333, 0.4105], ["N", 0.8333, 0.6667, 0.4105], ["N", 0.8333, 0.1667, 0.4105], ["Ga", 0.0, 0.5, 0.3695], ["Ga", 0.1667, 0.8333, 0.3695], ["Ga", 0.0, 0.0, 0.3695], ["Ga", 0.1667, 0.3333, 0.3695], ["Ga", 0.3333, 0.6667, 0.3695], ["Ga", 0.3333, 0.1667, 0.3695], ["Ga", 0.5, 0.5, 0.3695], ["Ga", 0.6667, 0.8333, 0.3695], ["Ga", 0.5, 0.0, 0.3695], ["Ga", 0.6667, 0.3333, 0.3695], ["Ga", 0.8333, 0.6667, 0.3695], ["Ga", 0.8333, 0.1667, 0.3695], ["N", 0.1667, 0.6667, 0.3561], ["N", 0.3333, 1.0, 0.3561], ["N", 0.1667, 0.1667, 0.3561], ["N", 0.3333, 0.5, 0.3561], ["N", 0.5, 0.8333, 0.3561], ["N", 0.5, 0.3333, 0.3561], ["N", 0.6667, 0.6667, 0.3561], ["N", 0.8333, 1.0, 0.3561], ["N", 0.6667, 0.1667, 0.3561], ["N", 0.8333, 0.5, 0.3561], ["N", 0.0, 0.8333, 0.3561], ["N", 1.0, 0.3333, 0.3561], ["H", 0.3333, 1.0, 0.3348], ["H", 0.1667, 0.1667, 0.3348], ["H", 0.3333, 0.5, 0.3348], ["H", 0.5, 0.8333, 0.3348], ["H", 0.6667, 0.6667, 0.3348], ["H", 0.6667, 0.1667, 0.3348], ["H", 0.8333, 0.5, 0.3348], ["H", 0.0, 0.8333, 0.3348], ["H", 1.0, 0.3333, 0.3348], ["Ga", 0.9991, 0.5008, 0.9972], ["Ga", 0.1644, 0.8325, 0.9995], ["Ga", 0.9986, 0.9983, 0.0011], ["Ga", 0.1639, 0.3317, 0.9999], ["Ga", 0.3346, 0.6682, 0.0011], ["Ga", 0.3307, 0.1651, 0.0], ["Ga", 0.498, 0.4966, 0.0003], ["Ga", 0.6669, 0.8331, 0.0016], ["Ga", 0.4994, 0.0027, 0.0003], ["Ga", 0.6637, 0.3316, 0.9993], ["Ga", 0.8301, 0.665, 0.9998], ["Ga", 0.8316, 0.1673, 0.0001], ["N", 0.1654, 0.666, 0.0128], ["N", 0.331, 0.9988, 0.0133], ["N", 0.1654, 0.1655, 0.0137], ["N", 0.3328, 0.4995, 0.0135], ["N", 0.5007, 0.8363, 0.0137], ["N", 0.4981, 0.3309, 0.0133], ["N", 0.6642, 0.6641, 0.0136], ["N", 0.8335, 0.0007, 0.014], ["N", 0.6651, 0.1679, 0.0136], ["N", 0.8317, 0.4986, 0.0124], ["N", 0.9973, 0.8304, 0.0134], ["N", 0.9991, 0.3358, 0.0127], ["Ga", 0.1657, 0.6661, 0.0537], ["Ga", 0.3329, 0.9998, 0.0541], ["Ga", 0.1668, 0.1668, 0.0543], ["Ga", 0.3333, 0.4997, 0.0542], ["Ga", 0.5001, 0.8341, 0.0545], ["Ga", 0.5, 0.3329, 0.0542], ["Ga", 0.6665, 0.6661, 0.0544], ["Ga", 0.8336, 0.0006, 0.0545], ["Ga", 0.6664, 0.167, 0.0542], ["Ga", 0.8336, 0.4996, 0.0536], ["Ga", 0.9997, 0.8328, 0.0542], ["Ga", 0.0, 0.3344, 0.0536], ["N", 0.0, 0.5, 0.0677], ["N", 0.1667, 0.8333, 0.0677], ["N", 0.0, 0.0, 0.0677], ["N", 0.1667, 0.3333, 0.0677], ["N", 0.3333, 0.6667, 0.0677], ["N", 0.3333, 0.1667, 0.0677], ["N", 0.5, 0.5, 0.0677], ["N", 0.6667, 0.8333, 0.0677], ["N", 0.5, 0.0, 0.0677], ["N", 0.6667, 0.3333, 0.0677], ["N", 0.8333, 0.6667, 0.0677], ["N", 0.8333, 0.1667, 0.0677], ["Ga", 0.0, 0.5, 0.1086], ["Ga", 0.1667, 0.8333, 0.1086], ["Ga", 0.0, 0.0, 0.1086], ["Ga", 0.1667, 0.3333, 0.1086], ["Ga", 0.3333, 0.6667, 0.1086], ["Ga", 0.3333, 0.1667, 0.1086], ["Ga", 0.5, 0.5, 0.1086], ["Ga", 0.6667, 0.8333, 0.1086], ["Ga", 0.5, 0.0, 0.1086], ["Ga", 0.6667, 0.3333, 0.1086], ["Ga", 0.8333, 0.6667, 0.1086], ["Ga", 0.8333, 0.1667, 0.1086], ["N", 0.1667, 0.6667, 0.122], ["N", 0.3333, 1.0, 0.122], ["N", 0.1667, 0.1667, 0.122], ["N", 0.3333, 0.5, 0.122], ["N", 0.5, 0.8333, 0.122], ["N", 0.5, 0.3333, 0.122], ["N", 0.6667, 0.6667, 0.122], ["N", 0.8333, 1.0, 0.122], ["N", 0.6667, 0.1667, 0.122], ["N", 0.8333, 0.5, 0.122], ["N", 0.0, 0.8333, 0.122], ["N", 1.0, 0.3333, 0.122], ["Ga", 0.1667, 0.6667, 0.163], ["Ga", 0.3333, 1.0, 0.163], ["Ga", 0.1667, 0.1667, 0.163], ["Ga", 0.3333, 0.5, 0.163], ["Ga", 0.5, 0.8333, 0.163], ["Ga", 0.5, 0.3333, 0.163], ["Ga", 0.6667, 0.6667, 0.163], ["Ga", 0.8333, 1.0, 0.163], ["Ga", 0.6667, 0.1667, 0.163], ["Ga", 0.8333, 0.5, 0.163], ["Ga", 0.0, 0.8333, 0.163], ["Ga", 1.0, 0.3333, 0.163], ["N", 0.0, 0.5, 0.1763], ["N", 0.1667, 0.8333, 0.1763], ["N", 0.0, 0.0, 0.1763], ["N", 0.1667, 0.3333, 0.1763], ["N", 0.3333, 0.6667, 0.1763], ["N", 0.3333, 0.1667, 0.1763], ["N", 0.5, 0.5, 0.1763], ["N", 0.6667, 0.8333, 0.1763], ["N", 0.5, 0.0, 0.1763], ["N", 0.6667, 0.3333, 0.1763], ["N", 0.8333, 0.6667, 0.1763], ["N", 0.8333, 0.1667, 0.1763], ["Ga", 0.0, 0.5, 0.2173], ["Ga", 0.1667, 0.8333, 0.2173], ["Ga", 0.0, 0.0, 0.2173], ["Ga", 0.1667, 0.3333, 0.2173], ["Ga", 0.3333, 0.6667, 0.2173], ["Ga", 0.3333, 0.1667, 0.2173], ["Ga", 0.5, 0.5, 0.2173], ["Ga", 0.6667, 0.8333, 0.2173], ["Ga", 0.5, 0.0, 0.2173], ["Ga", 0.6667, 0.3333, 0.2173], ["Ga", 0.8333, 0.6667, 0.2173], ["Ga", 0.8333, 0.1667, 0.2173], ["N", 0.1667, 0.6667, 0.2307], ["N", 0.3333, 1.0, 0.2307], ["N", 0.1667, 0.1667, 0.2307], ["N", 0.3333, 0.5, 0.2307], ["N", 0.5, 0.8333, 0.2307], ["N", 0.5, 0.3333, 0.2307], ["N", 0.6667, 0.6667, 0.2307], ["N", 0.8333, 1.0, 0.2307], ["N", 0.6667, 0.1667, 0.2307], ["N", 0.8333, 0.5, 0.2307], ["N", 0.0, 0.8333, 0.2307], ["N", 1.0, 0.3333, 0.2307], ["H", 0.3333, 1.0, 0.252], ["H", 0.1667, 0.1667, 0.252], ["H", 0.3333, 0.5, 0.252], ["H", 0.5, 0.8333, 0.252], ["H", 0.6667, 0.6667, 0.252], ["H", 0.6667, 0.1667, 0.252], ["H", 0.8333, 0.5, 0.252], ["H", 0.0, 0.8333, 0.252], ["H", 1.0, 0.3333, 0.252], ["O", 0.3184, 0.9761, 0.6761], ["O", 0.8236, 0.9466, 0.6843], ["O", 0.4479, 0.239, 0.9042], ["O", 0.4918, 0.0627, 0.7261], ["Zn", 0.5866, 0.4616, 0.7066], ["O", 0.3318, 0.1765, 0.6237], ["La", 0.9267, 0.9604, 0.8704], ["O", 0.1788, 0.1605, 0.6826], ["O", 0.2986, 0.802, 0.7686], ["O", 0.4139, 0.5685, 0.7853], ["O", 0.6844, 0.1582, 0.9026], ["Zn", 0.6808, 0.9931, 0.8891], ["O", 0.9051, 0.8011, 0.7427], ["Zn", 0.3352, 0.0056, 0.9424], ["Zn", 0.1595, 0.5013, 0.7112], ["O", 0.4904, 0.8371, 0.9083], ["O", 0.3918, 0.7055, 0.8597], ["Zn", 0.2747, 0.1012, 0.8886], ["Zn", 0.501, 0.3368, 0.6397], ["Zn", 0.1598, 0.1617, 0.9451], ["O", 0.9761, 0.4397, 0.763], ["Zn", 0.0167, 0.3568, 0.644], ["O", 0.5411, 0.3245, 0.6771], ["O", 0.0044, 0.0024, 0.6262], ["O", 0.9966, 0.5056, 0.6269], ["O", 0.8121, 0.9597, 0.909], ["O", 0.6365, 0.4231, 0.8361], ["O", 0.7847, 0.4698, 0.903], ["O", 0.096, 0.6336, 0.881], ["Zn", 0.8407, 0.0132, 0.9457], ["La", 0.6058, 0.2569, 0.8696], ["O", 0.4644, 0.8204, 0.6787], ["Zn", 0.8003, 0.598, 0.8263], ["O", 0.1145, 0.4633, 0.8245], ["Zn", 0.4609, 0.655, 0.894], ["La", 0.5837, 0.7292, 0.8297], ["O", 0.8229, 0.2662, 0.8189], ["La", 0.0699, 0.7177, 0.7571], ["Zn", 0.5197, 0.8515, 0.9472], ["O", 0.2754, 0.5171, 0.9109], ["Zn", 0.8517, 0.7994, 0.7026], ["La", 0.8126, 0.4447, 0.6709], ["O", 0.7904, 0.7175, 0.8534], ["O", 0.0083, 0.7954, 0.6809], ["Zn", 0.3822, 0.1431, 0.7458], ["O", 0.163, 0.8408, 0.9607], ["Zn", 0.6768, 0.1741, 0.9414], ["O", 0.8164, 0.155, 0.9624], ["Zn", 0.8441, 0.0004, 0.6465], ["O", 0.8495, 0.1679, 0.627], ["Zn", 0.4875, 0.6759, 0.6989], ["O", 0.4994, 0.4891, 0.961], ["Zn", 0.9686, 0.2742, 0.8432], ["O", 0.5433, 0.8878, 0.8011], ["Zn", 0.0579, 0.9952, 0.7617], ["O", 0.5985, 0.6123, 0.9063], ["Zn", 0.3354, 0.4959, 0.9475], ["Zn", 0.1572, 0.0763, 0.8212], ["O", 0.4513, 0.0353, 0.8516], ["O", 0.3512, 0.6748, 0.9625], ["Zn", 0.9526, 0.4542, 0.804], ["O", 0.3246, 0.5023, 0.6854], ["Zn", 0.1505, 0.3275, 0.9003], ["O", 0.4262, 0.3458, 0.7316], ["La", 0.3815, 0.9778, 0.8044], ["O", 0.4982, 0.0077, 0.961], ["Zn", 0.336, 0.0139, 0.6375], ["La", 0.1897, 0.6769, 0.9288], ["Zn", 0.9304, 0.4455, 0.8912], ["O", 0.6513, 0.6452, 0.6875], ["O", 0.6743, 0.8361, 0.6264], ["Zn", 0.4916, 0.3268, 0.9398], ["Zn", 0.7778, 0.6982, 0.7729], ["O", 0.1663, 0.3682, 0.735], ["Zn", 0.7708, 0.6353, 0.8901], ["O", 0.6703, 0.8312, 0.9628], ["O", 0.0271, 0.4512, 0.6793], ["O", 0.1758, 0.329, 0.9618], ["O", 0.1408, 0.1549, 0.9051], ["Zn", 0.5098, 0.8368, 0.6408], ["O", 0.5136, 0.7865, 0.7328], ["Zn", 0.9918, 0.8319, 0.9432], ["Zn", 0.5134, 0.3425, 0.8052], ["Zn", 0.3348, 0.5031, 0.6454], ["O", 0.5004, 0.9989, 0.6238], ["O", 0.5004, 0.1919, 0.7797], ["O", 0.198, 0.0026, 0.7352], ["Zn", 0.6672, 0.6688, 0.6468], ["O", 0.5, 0.5058, 0.6266], ["Zn", 0.4483, 0.7493, 0.7717], ["La", 0.2049, 0.7201, 0.6665], ["O", 0.7626, 0.4653, 0.7163], ["La", 0.1929, 0.3559, 0.792], ["O", 0.6633, 0.323, 0.625], ["O", 0.016, 0.1349, 0.8314], ["La", 0.6799, 0.0067, 0.7099], ["O", 0.3377, 0.6663, 0.6265], ["O", 0.3292, 0.1622, 0.9608], ["O", 0.9224, 0.6116, 0.7978], ["Zn", 0.4784, 0.4845, 0.7598], ["O", 0.9981, 0.5217, 0.9585], ["O", 0.1942, 0.6929, 0.7147], ["Zn", 0.1624, 0.9858, 0.6956], ["O", 0.316, 0.2664, 0.8117], ["O", 0.9981, 0.9952, 0.9621], ["O", 0.2763, 0.9133, 0.9062], ["La", 0.7266, 0.3366, 0.7563], ["Zn", 0.2632, 0.315, 0.7072], ["O", 0.6451, 0.4997, 0.7751], ["O", 0.1699, 0.337, 0.6268], ["Zn", 0.9943, 0.8284, 0.6421], ["Zn", 0.1977, 0.5829, 0.8549], ["O", 0.8223, 0.6644, 0.9605], ["Zn", 0.9753, 0.2641, 0.7466], ["O", 0.695, 0.1844, 0.6782], ["O", 0.0148, 0.1379, 0.7715], ["O", 0.6578, 0.3292, 0.9598], ["Zn", 0.4938, 0.1391, 0.6894], ["O", 0.151, 0.9467, 0.7927], ["Zn", 0.167, 0.1702, 0.6441], ["O", 0.9567, 0.7885, 0.9048], ["O", 0.1668, 0.842, 0.6248], ["O", 0.7165, 0.9465, 0.8516], ["Zn", 0.3688, 0.8564, 0.7285], ["Zn", 0.6591, 0.6688, 0.9433], ["Zn", 0.6708, 0.1579, 0.6392], ["Zn", 0.1062, 0.8142, 0.8792], ["O", 0.7626, 0.8211, 0.7977], ["O", 0.8236, 0.6681, 0.6273], ["O", 0.7784, 0.1481, 0.7489], ["Zn", 0.4099, 0.8933, 0.8778], ["La", 0.7961, 0.0487, 0.799], ["O", 0.0063, 0.3375, 0.8809], ["Zn", 0.8221, 0.4969, 0.9435], ["O", 0.1584, 0.9838, 0.8583]]}, "definitions": "The barrier for holes is the channel's valence edge less the insulator's, and that for electrons is the insulator's conduction edge less the channel's. By our own rule, the glass's valence edge passes over one filled level for every 20 anions, which in oxides usually puts it 0.2 to 0.7 eV under the highest, and with nitrogen can put it further. Its conduction edge passes over up to as many empty levels that are spread over fewer than ten atoms.", "run_times": ["r²SCAN and HSE06 on the channel's crystal (4 atoms): 11 s on 16 vCPUs (Intel Xeon).", "melt, quench and vibrations of the glass with PET-MAD, 6 runs (126 atoms): 1,980 to 3,028 s each on 4 vCPUs (AMD EPYC).", "r²SCAN relaxation of the glass in the DFT code, 6 runs (126 atoms): 146 to 790 s each on 16 vCPUs (AMD EPYC).", "levels of the glass in the DFT code, once with HSE06 and twice with dielectric-dependent PBE0, 6 runs (126 atoms): 514 to 876 s each on 16 vCPUs (AMD EPYC).", "melt and quench of the insulator on the channel with PET-MAD, 10 runs (303 atoms): 1,223 to 1,751 s each on 16 vCPUs (AMD EPYC).", "r²SCAN relaxation of the stack in the DFT code, 10 runs (393 atoms): 594 to 1,675 s each on 16 vCPUs (Intel Xeon)."]}